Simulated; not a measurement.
{"formula": "Ga2SnSe4", "space_group": "Cccm", "property": "phonon spectrum", "method": {"name": "harmonic phonons by finite displacements in r²SCAN+rVV10", "program": "Our DFT code for the forces and phonopy 4.13 for the interpolation, with our own scripts for the force constants and sums", "known_error": "In our tests of r²SCAN, 11 of 136 crystals with a measured structure had an imaginary mode, and in 7 crystals whose lowest mode was at 20i to 73i cm⁻¹, VASP's lay within 9 cm⁻¹ of it."}, "notes": ["The force constants are from frozen waves at 6 distinct wavevectors, on a superlattice that is at least 12 Å across.", "The LO–TO splitting is from Born charges and ε∞ found by perturbation theory in our DFT code with r²SCAN.", "The zone's boundary is listed only where a wave doubles the cell.", "The dispersion's lines are in the reciprocal axes of the conventional cell, and run from Γ up to the wave that doubles the primitive cell. A point with * is interpolated, which is least sure for the lowest branches, and can make a real mode imaginary. At ζ = 0 the longitudinal modes have their shift for that direction.", "A negative frequency is an imaginary one.", "Wavevectors q are in the reciprocal axes of the conventional cell. After ≡ comes the shortest equivalent one.", "The values leave out spin–orbit coupling.", "The remaining notes are on the crystal's structure and ground state.", "The gap in r²SCAN+rVV10 is typically 20 to 30% too narrow, by our tests."], "caution": "Some of these results are doubtful; see the notes after them.", "structure": {"cell": {"a": 6.26, "b": 10.628, "c": 10.673}, "sites": [["Ga", "8l", 0.0017, 0.2622, 0], ["Sn", "4a", 0, 0, 0.25], ["Se", "8k", 0.25, 0.25, 0.1736], ["Se", "8l", 0.2325, 0.9227, 0]], "relaxed_in": "r²SCAN+rVV10", "starting_structure": "a calculated one from the Alexandria database"}, "values": {"has_imaginary_modes": true, "most_imaginary_frequency_cm-1": -49, "most_imaginary_at": "q = (0, 0, 1/2)", "highest_frequency_cm-1": 290, "optical_frequencies_at_gamma_cm-1": [-47, -37, -37, 2, 28, 53, 58, 62, 76, 78, 79, 89, 92, 94, 98, 103, 110, 115, 116, 116, 119, 154, 154, 170, 172, 200, 201, 204, 210, 211, 212, 215, 216, 246, 248, 252, 266, 289, 290], "frequencies_at_zone_boundary_cm-1": {"q = (0, 0, 1/2)": [-49, -49, -12, -12, 29, 29, 45, 45, 52, 52, 70, 70, 89, 89, 90, 90, 92, 92, 103, 103, 117, 117, 131, 131, 154, 154, 170, 170, 200, 200, 207, 207, 212, 212, 215, 215, 250, 250, 266, 266, 289, 289], "q = (1, 0, 0) ≡ (0, 1, 0)": [-45, 26, 39, 44, 49, 52, 55, 66, 68, 68, 78, 79, 80, 83, 83, 95, 95, 96, 104, 118, 118, 119, 120, 126, 153, 155, 173, 184, 202, 202, 205, 207, 209, 213, 220, 221, 245, 265, 265, 270, 284, 290], "q = (1/2, 1/2, 0)": [-40, -33, -8, 36, 44, 55, 57, 59, 67, 74, 79, 81, 81, 82, 84, 90, 101, 102, 103, 103, 106, 116, 119, 121, 126, 128, 190, 191, 193, 195, 205, 207, 209, 214, 238, 241, 253, 256, 263, 266, 272, 286], "q = (1/2, 1/2, 1/2)": [-39, -10, 30, 34, 44, 50, 54, 61, 64, 72, 78, 83, 83, 84, 86, 95, 98, 100, 103, 104, 106, 115, 120, 121, 125, 128, 190, 191, 192, 193, 204, 209, 210, 214, 237, 241, 253, 255, 263, 272, 272, 280], "q = (1, 0, 1/2) ≡ (0, 1, 1/2)": [-4, -4, 45, 45, 58, 58, 59, 59, 66, 66, 70, 70, 79, 79, 85, 85, 97, 97, 113, 113, 120, 120, 122, 122, 154, 154, 178, 178, 202, 202, 207, 207, 209, 209, 221, 221, 256, 256, 267, 267, 288, 288]}, "dispersion_cm-1": {"(ζ, 0, 0)": {"ζ = 0": [-47, -37, -37, 0, 0, 0, 28, 36, 58, 60, 62, 76, 78, 79, 89, 92, 94, 98, 103, 110, 115, 116, 119, 119, 154, 154, 170, 172, 200, 201, 204, 210, 213, 215, 216, 228, 246, 252, 266, 278, 289, 290], "ζ = 1/2*": [-40, 17, 27, 31, 51, 55, 56, 59, 60, 69, 75, 80, 84, 84, 87, 94, 96, 97, 98, 103, 110, 113, 117, 118, 126, 132, 190, 191, 193, 195, 208, 209, 210, 210, 239, 239, 253, 255, 264, 266, 275, 285], "ζ = 1": [-45, 26, 39, 44, 49, 52, 55, 66, 68, 68, 78, 79, 80, 83, 83, 95, 95, 96, 104, 118, 118, 119, 120, 126, 153, 155, 173, 184, 202, 202, 205, 207, 209, 213, 220, 221, 245, 265, 265, 270, 284, 290]}, "(0, ζ, 0)": {"ζ = 0": [-47, -37, 0, 0, 0, 1, 28, 53, 53, 62, 76, 78, 79, 83, 89, 92, 94, 98, 103, 110, 116, 116, 119, 134, 154, 154, 170, 173, 200, 201, 204, 210, 211, 215, 216, 219, 246, 248, 266, 267, 289, 290], "ζ = 1/2*": [-30, -14, -10, 31, 35, 46, 51, 62, 62, 67, 70, 73, 78, 85, 86, 87, 90, 95, 103, 110, 120, 121, 123, 127, 154, 154, 172, 179, 201, 202, 204, 210, 210, 211, 217, 221, 246, 257, 265, 268, 286, 290], "ζ = 1": [-45, 26, 39, 44, 49, 52, 55, 66, 68, 68, 78, 79, 80, 83, 83, 95, 95, 96, 104, 118, 118, 119, 120, 126, 153, 155, 173, 184, 202, 202, 205, 207, 209, 213, 220, 221, 245, 265, 265, 270, 284, 290]}, "(0, 0, ζ)": {"ζ = 0": [-47, -37, -37, 0, 0, 0, 1, 53, 58, 62, 76, 78, 79, 82, 89, 92, 94, 98, 103, 110, 115, 116, 119, 139, 154, 154, 170, 172, 200, 201, 204, 210, 211, 213, 215, 216, 248, 252, 264, 266, 289, 290], "ζ = 1/4*": [-48, -45, -21, -5, 16, 18, 27, 51, 52, 64, 69, 76, 83, 84, 90, 92, 94, 94, 102, 108, 116, 117, 124, 137, 154, 154, 170, 171, 200, 201, 205, 209, 212, 212, 215, 215, 248, 251, 265, 266, 288, 289], "ζ = 5/12*": [-49, -48, -14, -9, 27, 27, 44, 46, 46, 59, 68, 72, 87, 88, 90, 91, 92, 93, 102, 105, 117, 117, 129, 134, 154, 154, 170, 171, 200, 201, 206, 207, 212, 212, 215, 215, 249, 250, 265, 266, 289, 289], "ζ = 1/2": [-49, -49, -12, -12, 29, 29, 45, 45, 52, 52, 70, 70, 89, 89, 90, 90, 92, 92, 103, 103, 117, 117, 131, 131, 154, 154, 170, 170, 200, 200, 207, 207, 212, 212, 215, 215, 250, 250, 266, 266, 289, 289]}}, "density_of_states": {"bin_width_cm-1": 20, "percent_of_modes": [1, 4, 9, 12, 13, 10, 7, 2, 1, 7, 12, 4, 5, 6, 4], "percent_imaginary": 4.4}, "mean_frequency_cm-1": null, "zero_point_energy_meV_per_atom": null, "vibrational_entropy_J_per_K_mol_atoms": null, "isochoric_heat_capacity_J_per_K_mol_atoms": null}, "ground_state": {"method": "r²SCAN+rVV10", "program": "our DFT code", "energy_above_hull_meV_per_atom": 38, "magnetic_order": "none"}, "notes_on_the_results": {"notes": ["There are imaginary modes at 6 of the 6 wavevectors that were calculated. The lowest calculated mode is 49i cm⁻¹ at q = (0, 0, 1/2). It has 81% of its kinetic energy on Sn and 14% on Se. Sn moves furthest. So the crystal would distort at 0 K, unless zero-point motion prevents it. Heat can make such a structure stable, which harmonic phonons can't show.", "The optical frequencies at Γ are without the shift of the longitudinal modes, which takes none above the highest.", "The sums over the modes don't count as values, since they need every mode to be real. With every imaginary mode, which is 4.4% of all, taken as a real one of the same size, the sums over the zone give a mean frequency of 137 cm⁻¹, a zero-point energy of 25.5 meV per atom, and at 298 K an entropy of 41.4 and a heat capacity of 23.8 J/(K·mol of atoms). The lowest gap in the spectrum runs from 155 to 170 cm⁻¹."]}, "run_times": {"this_property": ["Our DFT code, r²SCAN+rVV10 single point (14 atoms, 64 k-points): 22 s on 4 vCPUs (AMD EPYC).", "Our DFT code, r²SCAN+rVV10 single point, 57 runs: from 10 s (14 atoms, 64 k-points) to 37 s (28 atoms, 32 k-points) on 16 vCPUs, summing to 23 min.", "Our DFT code, r²SCAN DFPT permittivity and Born charges with their ground state (14 atoms, 48 k-points, 144-point k-mesh for the density and further k-points of its own for the field's response): 2.0 min on 16 vCPUs (AMD EPYC).", "phonopy, phonon spectrum and thermal properties from given force constants (14 atoms): 3 s on 4 vCPUs (AMD EPYC).", "phonopy, phonon density of states from given force constants (14 atoms): 2 s on 4 vCPUs (AMD EPYC).", "phonopy, phonon dispersion from given force constants (14 atoms): 2 s on 4 vCPUs (AMD EPYC).", "Together these used 6.8 vCPU-hours."]}}